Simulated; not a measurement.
{"series": "A metal's adatom takes a ligand from the terrace and desorbs (the metal and its face: Ru on Ru(0001); the element that it takes: Br; the atoms of that element that it already has: 1; its other ligands, which are O atoms: 0)", "what_changes": "the atoms of that element on the cell's terrace", "about": "These values are gathered from the members' own records, and the series may have further members that aren't given here. A pair of members is compared in the methods that have both. The methods disagree on it if two put it in opposite orders, each by more than any stated margin, and it's otherwise too close to tell if one is within that margin. Signs are counted likewise. A percentage is null where the mean size is within the margin. Agreement between methods doesn't show that they're right.", "quantities": [{"quantity": "the barrier to the ligand's uptake, from the lowest earlier minimum, in eV", "methods_and_checks": ["Plane-wave PAW DFT on slabs in the DFT code, with no zero-point terms. A learned potential proposed the structures, r²SCAN+rVV10 converged them, and any other method is a single point on those. This sort of step hasn't been checked against measurements. In a related check of 14 measured bonds of H, O, Cl and I atoms to metals, r²SCAN+rVV10 overbound by a mean 12% (28% in the four with a halogen), where RPBE erred by 5%. RPBE has no dispersion term, so can put a state that dispersion binds, as it does a large adsorbed molecule, far too high. The methods' agreement is therefore also counted without it. Each member's path starts from just one arrangement. So a difference of several tenths of an eV, or as much as a barrier itself, may only reflect the side from which the ligand comes, or a missed path."], "members": [{"member": "1", "note": "Its own record lists a doubt. It counts from a form of the surface 0.22 eV below the prepared one. The barrier counts from before a move of 3.6 Å to the path's start, whose own saddle wasn't located. ", "r²SCAN+rVV10": 0.42, "rev-vdW-DF2": 0.46, "RPBE": 0.68}, {"member": "4", "note": "Its own record lists a doubt. Its saddle is very loose, or another motion's. Its path ends 0.19 eV above the lowest adsorbed product found. The new bond forms over another saddle than the barrier's, which r²SCAN+rVV10 puts at +0.31 eV from the surface before the step.", "r²SCAN+rVV10": 0.38, "RPBE": 0.74}]}, {"quantity": "the reaction energy of the ligand's uptake, to the lowest adsorbed product found, in eV", "methods_and_checks": ["Plane-wave PAW DFT on slabs in the DFT code, with no zero-point terms. A learned potential proposed the structures, r²SCAN+rVV10 converged them, and any other method is a single point on those. This sort of step hasn't been checked against measurements. In a related check of 14 measured bonds of H, O, Cl and I atoms to metals, r²SCAN+rVV10 overbound by a mean 12% (28% in the four with a halogen), where RPBE erred by 5%. RPBE has no dispersion term, so can put a state that dispersion binds, as it does a large adsorbed molecule, far too high. The methods' agreement is therefore also counted without it."], "members": [{"member": "1", "note": "Its own record lists a doubt. It counts from a form of the surface 0.22 eV below the prepared one.", "r²SCAN+rVV10": 0.19, "rev-vdW-DF2": 0.23, "RPBE": 0.39}, {"member": "4", "note": "Its own record lists a doubt.", "r²SCAN+rVV10": -0.15, "rev-vdW-DF2": -0.1, "RPBE": 0.12}], "agreement": {"margin": 0.03, "all methods but RPBE": {"on_each_member's_sign": {"agree": 2, "disagree": 0}, "on_each_pair's_order": {"agree": 1, "disagree": 0}}, "all methods": {"on_each_member's_sign": {"agree": 1, "disagree": 1}, "on_each_pair's_order": {"agree": 1, "disagree": 0}}, "rev-vdW-DF2 against r²SCAN+rVV10": {"on_each_member's_sign": {"agree": 2, "disagree": 0}, "on_each_pair's_order": {"agree": 1, "disagree": 0}, "mean_difference": 0.045, "mean_absolute_difference_as_percent_of_the_mean_size": 26.5, "mean_absolute_difference_in_changes_between_members_as_percent_of_their_mean_size": 2.9}, "RPBE against r²SCAN+rVV10": {"on_each_member's_sign": {"agree": 1, "disagree": 1}, "on_each_pair's_order": {"agree": 1, "disagree": 0}, "mean_difference": 0.235, "mean_absolute_difference_as_percent_of_the_mean_size": 138.2, "mean_absolute_difference_in_changes_between_members_as_percent_of_their_mean_size": 20.6}}}, {"quantity": "the desorption energy of the lowest adsorbed product found, in eV", "methods_and_checks": ["Plane-wave PAW DFT on slabs in the DFT code, with no zero-point terms. A learned potential proposed the structures, r²SCAN+rVV10 converged them, and any other method is a single point on those. This sort of step hasn't been checked against measurements. In a related check of 14 measured bonds of H, O, Cl and I atoms to metals, r²SCAN+rVV10 overbound by a mean 12% (28% in the four with a halogen), where RPBE erred by 5%. RPBE has no dispersion term, so can put a state that dispersion binds, as it does a large adsorbed molecule, far too high. The methods' agreement is therefore also counted without it."], "members": [{"member": "1", "note": "Its own record lists a doubt.", "r²SCAN+rVV10": 5.34, "rev-vdW-DF2": 5.54, "RPBE": 3.78}, {"member": "4", "note": "Its own record lists a doubt.", "r²SCAN+rVV10": 5.31, "rev-vdW-DF2": 5.52, "RPBE": 3.53}], "agreement": {"margin": 0.03, "all methods but RPBE": {"on_each_member's_sign": {"agree": 2, "disagree": 0}, "on_each_pair's_order": {"agree": 0, "disagree": 0, "too_close_to_tell": 1}}, "all methods": {"on_each_member's_sign": {"agree": 2, "disagree": 0}, "on_each_pair's_order": {"agree": 0, "disagree": 0, "too_close_to_tell": 1}}, "rev-vdW-DF2 against r²SCAN+rVV10": {"on_each_member's_sign": {"agree": 2, "disagree": 0}, "on_each_pair's_order": {"agree": 0, "disagree": 0, "too_close_to_tell": 1}, "mean_difference": 0.205, "mean_absolute_difference_as_percent_of_the_mean_size": 3.8, "mean_absolute_difference_in_changes_between_members_as_percent_of_their_mean_size": 33.3}, "RPBE against r²SCAN+rVV10": {"on_each_member's_sign": {"agree": 2, "disagree": 0}, "on_each_pair's_order": {"agree": 0, "disagree": 0, "too_close_to_tell": 1}, "mean_difference": -1.67, "mean_absolute_difference_as_percent_of_the_mean_size": 31.4, "mean_absolute_difference_in_changes_between_members_as_percent_of_their_mean_size": 733.3}}}, {"quantity": "the reaction energy, to the product in the gas, in eV", "methods_and_checks": ["Plane-wave PAW DFT on slabs in the DFT code, with no zero-point terms. A learned potential proposed the structures, r²SCAN+rVV10 converged them, and any other method is a single point on those. This sort of step hasn't been checked against measurements. In a related check of 14 measured bonds of H, O, Cl and I atoms to metals, r²SCAN+rVV10 overbound by a mean 12% (28% in the four with a halogen), where RPBE erred by 5%. RPBE has no dispersion term, so can put a state that dispersion binds, as it does a large adsorbed molecule, far too high. The methods' agreement is therefore also counted without it."], "members": [{"member": "1", "note": "Its own record lists a doubt. It counts from a form of the surface 0.22 eV below the prepared one.", "r²SCAN+rVV10": 5.53, "rev-vdW-DF2": 5.77, "RPBE": 4.18}, {"member": "4", "note": "Its own record lists a doubt.", "r²SCAN+rVV10": 5.16, "rev-vdW-DF2": 5.41, "RPBE": 3.64}], "agreement": {"margin": 0.03, "all methods but RPBE": {"on_each_member's_sign": {"agree": 2, "disagree": 0}, "on_each_pair's_order": {"agree": 1, "disagree": 0}}, "all methods": {"on_each_member's_sign": {"agree": 2, "disagree": 0}, "on_each_pair's_order": {"agree": 1, "disagree": 0}}, "rev-vdW-DF2 against r²SCAN+rVV10": {"on_each_member's_sign": {"agree": 2, "disagree": 0}, "on_each_pair's_order": {"agree": 1, "disagree": 0}, "mean_difference": 0.245, "mean_absolute_difference_as_percent_of_the_mean_size": 4.6, "mean_absolute_difference_in_changes_between_members_as_percent_of_their_mean_size": 2.7}, "RPBE against r²SCAN+rVV10": {"on_each_member's_sign": {"agree": 2, "disagree": 0}, "on_each_pair's_order": {"agree": 1, "disagree": 0}, "mean_difference": -1.44, "mean_absolute_difference_as_percent_of_the_mean_size": 26.8, "mean_absolute_difference_in_changes_between_members_as_percent_of_their_mean_size": 45.9}}}]}